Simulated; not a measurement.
{"formula": "K4Y3SbSe8", "space_group": "R-3m", "property": "phonon spectrum", "method": {"name": "harmonic phonons by finite displacements in r²SCAN+rVV10", "program": "The DFT code for the forces and phonopy 4.13 for the interpolation, with our own scripts for the force constants and sums", "known_error": "In our tests of r²SCAN on insulators without moments, the highest optical frequency at Γ, without any longitudinal shift, was typically 1.3% from the measured one (91 crystals) and the entropy at 298 K 1.2% (62), with nine in ten within about 6 and 4%, but one soft polar mode was 30% too low."}, "notes": ["The force constants are from frozen waves at 4 distinct wavevectors, on a superlattice that is at least 16 Å across.", "The LO–TO splitting is from Born charges and ε∞ found by perturbation theory with r²SCAN.", "The optical frequencies at Γ are without the shift of the longitudinal modes.", "The sums over the modes are given whether or not the crystal survives to each temperature, and leave out anharmonicity and thermal expansion.", "An instability between the calculated wavevectors could be missed, as could a weak one to a uniform strain.", "The Debye temperature is that of a Debye spectrum with the same mean frequency, and can lie far from the usual one, which rests on the sound waves.", "The dispersion's lines are in the reciprocal axes of the conventional cell, and run from Γ up to the wave that doubles the primitive cell. A point with * is interpolated, which is least sure for the lowest branches, and can make a real mode imaginary. At ζ = 0 the longitudinal modes have their shift for that direction.", "Wavevectors q are in the reciprocal axes of the conventional cell.", "The values leave out spin–orbit coupling.", "The remaining notes are on the crystal's structure and ground state.", "The gap in r²SCAN+rVV10 is typically 20 to 30% too narrow, by our tests."], "structure": {"cell": {"a": 8.372, "c": 22.639}, "sites": [["K", "3a", 0, 0, 0], ["K", "9e", 0.5, 0, 0], ["Y", "9d", 0.5, 0, 0.5], ["Sb", "3b", 0, 0, 0.5], ["Se", "6c", 0, 0, 0.2361], ["Se", "18h", 0.1662, 0.8338, 0.0974]], "relaxed_in": "r²SCAN+rVV10", "starting_structure": "a calculated one from the Alexandria database"}, "values": {"has_imaginary_modes": false, "highest_frequency_cm-1": 229, "optical_frequencies_at_gamma_cm-1": [64, 68, 68, 69, 69, 71, 82, 82, 91, 106, 106, 108, 108, 110, 113, 121, 121, 127, 127, 129, 129, 130, 131, 131, 133, 134, 134, 142, 150, 152, 152, 154, 155, 155, 158, 158, 165, 166, 166, 167, 167, 200, 200, 205, 211], "highest_longitudinal_frequency_at_gamma_cm-1": 229, "frequencies_at_zone_boundary_cm-1": {"q = (0, 0, 3/2)": [40, 40, 63, 75, 75, 76, 81, 84, 84, 89, 89, 93, 93, 97, 99, 99, 106, 117, 119, 119, 120, 120, 121, 124, 124, 127, 133, 140, 140, 142, 142, 143, 149, 149, 152, 153, 154, 154, 160, 160, 165, 174, 174, 198, 198, 198, 202, 227], "q = (0, 1/2, 1)": [44, 47, 50, 52, 69, 75, 77, 79, 81, 81, 93, 95, 95, 101, 109, 111, 120, 121, 124, 126, 127, 129, 131, 132, 134, 134, 135, 138, 140, 144, 145, 146, 147, 148, 153, 155, 155, 163, 163, 164, 166, 174, 182, 184, 186, 193, 197, 203], "q = (1/2, 0, 1/2)": [58, 59, 63, 64, 72, 77, 79, 86, 90, 92, 93, 94, 100, 100, 101, 101, 109, 111, 112, 113, 116, 116, 122, 126, 127, 129, 140, 140, 141, 149, 150, 150, 150, 153, 154, 157, 157, 159, 166, 166, 168, 176, 177, 181, 182, 191, 213, 222]}, "dispersion_cm-1": {"(ζ, 0, 0)": {"ζ = 0": [0, 0, 0, 64, 68, 68, 69, 71, 71, 82, 91, 92, 106, 106, 108, 109, 110, 113, 121, 124, 127, 127, 129, 130, 131, 131, 133, 133, 135, 135, 142, 150, 152, 154, 155, 155, 158, 158, 165, 166, 166, 166, 167, 198, 200, 205, 211, 225], "ζ = 3/4*": [41, 47, 60, 70, 72, 73, 76, 80, 86, 88, 90, 94, 95, 102, 104, 104, 107, 111, 113, 117, 124, 124, 128, 132, 136, 136, 136, 139, 139, 141, 142, 144, 147, 149, 152, 152, 159, 159, 163, 164, 169, 169, 170, 192, 193, 198, 207, 218], "ζ = 3/2": [44, 47, 50, 52, 69, 75, 77, 79, 81, 81, 93, 95, 95, 101, 109, 111, 120, 121, 124, 126, 127, 129, 131, 132, 134, 134, 135, 138, 140, 144, 145, 146, 147, 148, 153, 155, 155, 163, 163, 164, 166, 174, 182, 184, 186, 193, 197, 203]}, "(ζ, ζ, 0)": {"ζ = 0": [0, 0, 0, 64, 68, 68, 69, 71, 71, 82, 91, 92, 106, 106, 108, 109, 110, 113, 121, 124, 127, 127, 129, 130, 131, 131, 133, 133, 135, 135, 142, 150, 152, 154, 155, 155, 158, 158, 165, 166, 166, 166, 167, 198, 200, 205, 211, 225], "ζ = 1/3*": [51, 56, 58, 66, 68, 70, 82, 83, 84, 91, 93, 95, 99, 103, 103, 105, 111, 111, 115, 116, 125, 128, 130, 131, 132, 135, 138, 138, 140, 144, 147, 147, 149, 150, 154, 154, 158, 164, 164, 166, 172, 173, 175, 183, 183, 200, 200, 208], "ζ = 1/2": [44, 47, 50, 52, 69, 75, 77, 79, 81, 81, 93, 95, 95, 101, 109, 111, 120, 121, 124, 126, 127, 129, 131, 132, 134, 134, 135, 138, 140, 144, 145, 146, 147, 148, 153, 155, 155, 163, 163, 164, 166, 174, 182, 184, 186, 193, 197, 203]}, "(0, 0, ζ)": {"ζ = 0": [0, 0, 0, 64, 68, 68, 69, 69, 71, 82, 82, 93, 106, 106, 108, 108, 111, 113, 121, 121, 127, 127, 129, 129, 130, 131, 131, 133, 135, 135, 144, 150, 152, 152, 155, 155, 158, 158, 165, 166, 166, 167, 167, 180, 200, 200, 206, 229], "ζ = 3/4*": [27, 27, 41, 70, 72, 72, 75, 75, 75, 87, 87, 97, 99, 99, 105, 109, 109, 111, 111, 115, 125, 125, 131, 132, 132, 134, 135, 135, 137, 138, 138, 144, 151, 151, 152, 152, 156, 156, 161, 164, 164, 171, 171, 191, 199, 199, 204, 228], "ζ = 3/2": [40, 40, 63, 75, 75, 76, 81, 84, 84, 89, 89, 93, 93, 97, 99, 99, 106, 117, 119, 119, 120, 120, 121, 124, 124, 127, 133, 140, 140, 142, 142, 143, 149, 149, 152, 153, 154, 154, 160, 160, 165, 174, 174, 198, 198, 198, 202, 227]}}, "density_of_states": {"bin_width_cm-1": 20, "percent_of_modes": [0, 1, 4, 10, 11, 14, 18, 19, 12, 6, 4, 1]}, "mean_frequency_cm-1": 127, "mean_frequency_by_element_cm-1": {"K": 124, "Y": 139, "Sb": 100, "Se": 128}, "debye_temperature_of_the_mean_frequency_K": 244, "widest_gap_cm-1": 0, "zero_point_energy_meV_per_atom": 23.7, "vibrational_free_energy_meV_per_atom": {"50 K": 23, "100 K": 18, "200 K": -6, "298 K": -41, "600 K": -193, "1000 K": -455}, "vibrational_entropy_J_per_K_mol_atoms": {"50 K": 4.8, "100 K": 14.9, "200 K": 29.7, "298 K": 39.1, "600 K": 56.2, "1000 K": 68.9}, "isochoric_heat_capacity_J_per_K_mol_atoms": {"50 K": 9.9, "100 K": 18.8, "200 K": 23.1, "298 K": 24.1, "600 K": 24.7, "1000 K": 24.9}, "isochoric_specific_heat_at_298_K_J_per_g_K": 0.328, "mean_on_site_force_constant_N_per_m": {"K": 37, "Y": 116, "Sb": 86, "Se": 84}, "rms_displacement_along_one_axis_at_298_K_Å": {"K": 0.127, "Y": 0.095, "Sb": 0.103, "Se": 0.099}, "rms_displacement_along_one_axis_at_0_K_Å": {"K": 0.061, "Y": 0.041, "Sb": 0.041, "Se": 0.044}, "rms_displacement_by_axis_at_298_K_Å": {"K": {"c": 0.117, "perpendicular to c": 0.131}, "Y": {"c": 0.103, "perpendicular to c": 0.091}, "Sb": {"c": 0.109, "perpendicular to c": 0.1}, "Se": {"c": 0.099, "perpendicular to c": 0.098}}}, "ground_state": {"method": "r²SCAN+rVV10", "program": "dft", "energy_above_hull_meV_per_atom": 5, "magnetic_order": "none"}, "notes_on_the_results": {"notes": ["The zone's boundary is listed only where a wave doubles the cell. The softest mode there has 51% of its kinetic energy on Se, 29% on Y and 20% on Sb, and moves the atoms mostly perpendicular to c. Sb moves furthest.", "The spectrum has no gap wider than 6 cm⁻¹."]}, "run_times": {"this_property": ["r²SCAN+rVV10 single point (16 atoms, 4×4×4 k-mesh): 23 s on 4 vCPUs (Intel Xeon).", "r²SCAN+rVV10 single point, 54 runs: from 15 s (16 atoms, 4×4×4 k-mesh) to 1.9 min (32 atoms, 32 k-points) on 16 vCPUs, summing to 31 min.", "r²SCAN DFPT permittivity and Born charges with their ground state (16 atoms, 50 k-points, further k-points of its own for the field's response): 67 s on 16 vCPUs (Intel Xeon).", "phonopy, phonon spectrum and thermal properties from given force constants (16 atoms): 3 s on 4 vCPUs (AMD EPYC).", "phonopy, phonon density of states from given force constants (16 atoms): 2 s on 4 vCPUs (AMD EPYC).", "phonopy, phonon dispersion from given force constants (16 atoms): 1 s on 4 vCPUs (AMD EPYC).", "Together these used 8.7 vCPU-hours."]}}